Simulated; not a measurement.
{"formula": "Ti4Mn2In5", "space_group": "P2/m", "property": "magnetic moments under pressure", "method": {"name": "r²SCAN, from cells of slightly less and more volume with the shape and atoms relaxed, at 0 K", "program": "dft", "known_error": "In our tests of r²SCAN on three strongly magnetic metals, the net moment's fall with pressure was within 12% of the measured one in two of them, but three times too small in YFe₂, and in 29 crystals whose d ln m/d ln V was 1 or more, another meta-GGA found no magnetic order in half, and typically differed by a factor of two in the rest."}, "notes": ["The remaining notes are on the crystal's structure and ground state.", "r²SCAN can give a metal moments that are too large, or that the real one lacks, and can choose the wrong order."], "values": {"log_moment_slope_with_log_volume": 1.77, "hydrostatic_bulk_modulus_GPa": 82.2}, "structure": {"cell": {"a": 7.462, "b": 3.098, "c": 9.031, "beta": 94.87}, "sites": [["Ti", "2m", 0.3002, 0, 0.1507], ["Ti", "2m", 0.2969, 0, 0.5677], ["Mn", "2n", 0.4209, 0.5, 0.3664], ["In", "1b", 0, 0.5, 0], ["In", "2n", 0.0399, 0.5, 0.3364], ["In", "2n", 0.3552, 0.5, 0.8633]], "relaxed_in": "r²SCAN", "starting_structure": "a calculated one from the Open Quantum Materials Database"}, "ground_state": {"method": "r²SCAN", "program": "dft", "energy_above_hull_meV_per_atom": 45, "magnetic_order": "antiferromagnetic"}, "notes_on_the_results": {"notes": ["With 2% less and more volume (steps of 0.02 in ln V), and the shape and atoms relaxed, in the same magnetic order, the pressure changes by +1.72 and −1.57 GPa, which is a bulk modulus of 82.2 GPa. Each 1% of volume changes a by 0.38%, b by 0.31% and c by 0.31%, and the angles too.", "The integral of the spin density's size, which is 0.97 μB per atom, changes by −3.62% when squeezed and by +3.44% when stretched, so d ln m/d ln V is 1.77."]}, "run_times": {"this_property": ["r²SCAN relaxation in a fixed cell, 7 runs (22 atoms, 240 k-points, spin-polarised): from 92 s (2 steps) to 3.5 min (4 steps) on 16 vCPUs (Intel Xeon), summing to 16 min."]}}